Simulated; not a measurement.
{"formula": "YPdPt2Ga2", "space_group": "P-3m1", "property": "relaxed structure and formation energy", "method": {"name": "r²SCAN", "program": "our DFT code", "known_error": "On alloys and other crystals with few anions or none in our tests, it missed measured formation enthalpies by 0.05 eV per atom and volumes by 1.5% on average. Its competing phases and elements may have used any of our builds. Put on one zero, their energies agreed within 0.13 meV per atom in nine of ten, but about one magnetic run in fifty ended in another state."}, "notes": ["A learned potential took the relaxation's first steps, and DFT finished it. No distortion of lower symmetry was looked for, except any that an order of spins or orbitals brings, so the crystal may be unstable against one.", "The values with spin–orbit coupling rest on a further run, with no atom moved. All the others leave it out. In our tests on six compounds, our DFT code and VASP differed by 0.01 eV per atom on average in the coupling's effect on the formation energy.", "The hull is built from a list of measured and predicted phases of these elements, in the same method. Most of those were relaxed by a learned potential and then loosely by DFT, which in a few left the potential's cell as it was.", "In our tests the cohesive energies of 22 transition metals missed by 0.4 eV per atom on average, and a compound carries its elements' errors in proportion.", "The states at the Fermi level are averaged over about 0.1 eV.", "The formation energy is relative to hcp Y (ferromagnetic in r²SCAN, unlike the real metal; the moments lower that metal by about 40 meV per Y atom), fcc Pd (ferromagnetic in r²SCAN, unlike the real metal; the moments lower that metal by about 10 meV per Pd atom), fcc Pt and α-Ga.", "Our list of phases has no other structure of this formula, so none was compared."], "structure": {"cell": {"a": 4.334, "c": 6.422}, "sites": [["Y", "1a", 0, 0, 0], ["Pd", "1b", 0, 0, 0.5], ["Pt", "2d", "1/3", "2/3", 0.2773], ["Ga", "2d", "1/3", "2/3", 0.6869]], "relaxed_in": "r²SCAN", "before_relaxation": {"source": "a calculated one from the Alexandria database", "space_group": "P-3m1", "cell": {"a": 4.372, "c": 6.455}, "sites": [["Y", "1a", 0, 0, 0], ["Pd", "1b", 0, 0, 0.5], ["Pt", "2d", "1/3", "2/3", 0.2745], ["Ga", "2d", "1/3", "2/3", 0.6882]]}}, "values": {"formation_energy_eV_per_atom": -1.007, "energy_above_hull_meV_per_atom": 0, "cohesive_energy_eV_per_atom": 5.22, "band_gap_eV": 0.0, "states_at_fermi_level_per_eV_per_atom": 0.37, "unenhanced_sommerfeld_coefficient_mJ_per_K2_per_mol_of_atoms": 0.88, "density_g_per_cm3": 11.52, "volume_Å3_per_atom": 17.41, "magnetic_order": "none", "formation_energy_with_spin_orbit_eV_per_atom": -0.987, "band_gap_with_spin_orbit_eV": 0.0, "states_at_fermi_level_with_spin_orbit_per_eV_per_atom": 0.38, "dimensions_of_bonding": 3, "is_polar": false, "nearest_neighbours_Å": {"Pt–Ga": 2.51, "Pd–Ga": 2.78, "Y–Pt": 3.07}, "neighbours": {"Y": "6 Pt at 3.07 Å, 6 Ga at 3.21 Å and 2 Pd at 3.21 Å", "Pd": "6 Ga at 2.78 Å, 6 Pt at 2.88 Å and 2 Y at 3.21 Å", "Pt": "4 Ga (3 at 2.51 and 1 at 2.63 Å), 3 Pd at 2.88 Å and 3 Y at 3.07 Å", "Ga": "4 Pt (3 at 2.51 and 1 at 2.63 Å), 3 Pd at 2.78 Å and 3 Y at 3.21 Å"}, "shortest_distances_of_other_pairs_Å": {"Ga–Ga": 3.47, "Pt–Pt": 3.8}, "lowest_mixture_of_other_formulas": [{"formula": "Y4Pt7Ga6", "space_group": "Im-3m", "share_of_atoms": 0.519, "formation_energy_eV_per_atom": -1.127, "structure_is_from": "our own calculations"}, {"formula": "Pd2Ga", "space_group": "Pnma", "share_of_atoms": 0.25, "formation_energy_eV_per_atom": -0.645, "structure_is_from": "the Materials Project"}, {"formula": "YPt3Ga2", "space_group": "P6_3/mmc", "share_of_atoms": 0.167, "formation_energy_eV_per_atom": -1.028, "structure_is_from": "Alexandria"}, {"formula": "Y6Pt13Ga4", "space_group": "Im-3m", "share_of_atoms": 0.064, "formation_energy_eV_per_atom": -1.173}], "energy_above_that_mixture_meV_per_atom": -15}, "notes_on_the_results": {"notes": ["The relaxed crystal is itself among the listed phases, one from Alexandria.", "No lower state came from starting with parallel spins."]}, "run_times": {"relaxation_and_ground_state": ["The learned potential PET-MAD, first guess at the structure, which DFT may not use (6 atoms): 9 s on 4 vCPUs (Intel Xeon).", "Our DFT code, r²SCAN single point, 5 runs (6 atoms): from 7 s (384 k-points, light settings) to 14 s (972 k-points) on 4 vCPUs (AMD EPYC), summing to 53 s.", "Our DFT code, r²SCAN relaxation (6 atoms, 450 k-points, 5 steps): 18 s on 4 vCPUs (AMD EPYC).", "Our DFT code, r²SCAN relaxation (6 atoms, 972 k-points, 5 steps): 11 s on 16 vCPUs (AMD EPYC).", "Our DFT code, r²SCAN single point with band energies (6 atoms, 450 k-points, bands at 254 k-points): 20 s on 4 vCPUs (AMD EPYC).", "Our DFT code, r²SCAN single point with density of states (6 atoms, 240 k-points, 1,920-point k-mesh for the density of states): 14 s on 4 vCPUs (AMD EPYC).", "Our DFT code, r²SCAN+SOC single point with density of states (6 atoms, 240 k-points, 1,920-point k-mesh for the density of states): 15 s on 16 vCPUs (AMD EPYC).", "Together these used 15 vCPU-minutes."]}}